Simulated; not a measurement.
{"film": "amorphous InGaZnO₄", "defect": "one added H", "method": "Plane-wave PAW DFT in VASP 6.6.1, with the potentials In_d, Ga_d_GW, Zn, O and H, at 450 eV, in a periodic amorphous cell of about 72 metal atoms, made self-consistent at the one k-point (¼, ¼, ¼). Each run begins with a rough one in PBEsol, which in a charged cell gives a BRMIX warning, as it starts from neutral atoms. Every run is a single point at a structure that r²SCAN relaxed in our DFT code, in a cell that a learned potential had quenched. A defect's structure is a minimum from a search about one site. It needn't be the lowest there, nor its charge the stable one. The cell has one defect for about 100 O, and a uniform background cancels any charge. Its O are matched to the perfect film's by the least movement, which also names any vacant site, and a distance from the defect is from the nearest of that site and its H. r²SCAN and LAK are meta-GGAs, and HSE06 is a screened hybrid. A quadrupole coupling, as NMR sees it, is C_Q = eQV_zz/h, where V_zz is the largest principal value in size of the electric field gradient at the nucleus, with the atoms at rest and no spin. η is that tensor's asymmetry, from 0 to 1, and near 1 the sign of C_Q means little. Q is 2.85783 for ²H, −25.58 for ¹⁷O, 772 for ¹¹⁵In, 107 for ⁷¹Ga and 122 for ⁶⁷Zn, in mb (Pyykkö, Mol. Phys. 116, 1328, 2018), the last good to 8%. The cores are frozen, so their polarisation is left out. The atoms described are any H, any hydroxyl's O, the nearest metal to any H on metal and, where electrons are trapped, the nearby metal or pair of metals whose spheres gain most s electrons in r²SCAN. Beside an H, those must also match the metals that hold the electrons in our DFT code. If that leaves no O or no metal, the most changed one is added, which is that within 4 Å whose 1s level the defect moves most, up or down. In, Ga and Zn count as bonded to O within 2.65, 2.35 and 2.5 Å, and to H within 2.45, 2.2 and 2.25, and H to O within 1.3.", "film's_making": "The film is modelled by 8 cubic, periodic and stoichiometric cells of 168 atoms, with no surface and no hydrogen of their own. A learned potential cooled each from a melt, at 10 K/ps from 1,900 to 700 K, at no pressure. r²SCAN relaxed the cells to zero pressure, though a cube keeps a shear stress of about 1 GPa, and aged them: it put a vacancy (neutral, and +2) or a proton at each O, or a hydride beside each metal atom, relaxed, undid that and relaxed again, and kept any form that was over 0.04 eV lower with no O–O or metal–metal bond. A wider search can still find lower ones. A sputtered or ALD film isn't made so, and its structure may differ.", "known_errors": "Against PySCF's r²SCAN with all electrons in 11 small molecules, the gradients at In, Ga and Zn were on average 10 to 12% too small with the usual potentials, and 2 to 4% with semicore ones, which free the next s and p shells. With either they were about 4% too small at O, and 3% too large at H. In four cells of amorphous InGaZnO₄, semicore potentials raised In's by 10%, Ga's by 9% and Zn's by 4%. No value here is corrected for that. In five defects' cells with the usual potentials, a cutoff of 600 eV or four k-points moved an element's in r²SCAN by under 1% on average. No larger cell was tried, and no second code has repeated a film.", "lab_check": "Against seven measured couplings of Zn, Ga and O in crystalline oxides and hydroxides, r²SCAN's median miss was 20%, which misses our bar of 15%, LAK's 20% and HSE06's 18%. r²SCAN's were 20 to 26% too small at three Ga, 43% at the one Zn, and up to 17% too large at three O. With semicore potentials, which we tried afterwards, its median miss was 18%. We found none at In or H, or in a film.", "series": "Quadrupole couplings: added H atoms in amorphous InGaZnO₄", "cell": {"name": "cell 3, site 113", "atoms_with_no_defect": "In24 Ga24 Zn24 O96", "side_Å": 12.92, "film's_density_g/cm³": 5.84}, "charge": "+1", "hydrogen_is": "a hydroxyl", "atoms_within_4_Å_of_the_defect_or_described_below,_by_their_numbers_in_this_cell,_xyz_in_Å": "H 168: 0.00 0.00 0.00; O 130: -0.77 -0.22 0.57; O 92: 1.39 -0.24 -1.02; Ga 25: -0.08 -1.40 1.89; Zn 58: 0.15 -0.13 -2.48; O 114: -0.87 1.49 -1.85; In 12: -2.57 -0.30 -0.84; Ga 40: 2.54 1.11 -0.58; O 122: -1.41 -1.33 -2.30; O 133: 2.55 0.96 1.29; In 21: 2.17 -2.13 -0.61; O 125: 0.88 -2.75 1.15; O 113: 1.53 2.68 -0.48; Ga 46: 0.03 3.03 -1.49; O 163: 0.61 -0.51 3.30; In 7: 1.37 2.64 1.77; O 165: -1.85 -1.79 2.45; O 118: -3.68 0.07 0.82; O 135: -0.80 3.12 1.97; Ga 43: -2.92 -0.31 2.39; Ga 32: -1.07 -3.14 -1.92; O 144: 0.76 -3.14 -2.08; O 83: -1.81 -3.45 -0.22", "about_this_form": ["A wider search in r²SCAN has since found a lower form at this site and charge."], "nuclei": [{"nucleus": "²H of atom 168", "is": "a hydroxyl's H", "neighbours_(and_how_many_O_each_metal_has)": "nearest O at 0.985 and 1.74 Å; its O has Ga at 1.90 Å (4 O), In at 2.29 Å (5 O)", "C_Q_MHz": {"r²SCAN": 0.231, "LAK": 0.229, "HSE06": 0.232}, "η": {"r²SCAN": 0.1, "LAK": 0.1, "HSE06": 0.1}}, {"nucleus": "¹⁷O of atom 130", "is": "a hydroxyl's O", "neighbours_(and_how_many_O_each_metal_has)": "Ga at 1.90 Å (4 O), In at 2.29 Å (5 O); H at 0.985 Å", "from_the_defect_Å": 0.98, "in_the_perfect_film": "Ga at 1.86 Å (4 O), Ga at 2.04 Å (5 O), In at 2.15 Å (6 O)", "moved_from_there_Å": 0.53, "in_the_perfect_film_in_r²SCAN": {"C_Q_MHz": -4.12, "η": 0.93}, "C_Q_MHz": {"r²SCAN": 6.08, "LAK": 5.85, "HSE06": 6.28}, "η": {"r²SCAN": 0.52, "LAK": 0.64, "HSE06": 0.49}}, {"nucleus": "⁷¹Ga of atom 43", "is": "the most changed metal within 4 Å", "neighbours": "O at 1.79, 1.83, 1.83 and 1.89 Å; nearest metal Ga at 3.08 Å", "from_the_defect_Å": 3.79, "in_the_perfect_film": "O at 1.83, 1.86, 1.87, 2.04 and 2.06 Å; nearest metal Ga at 2.82 Å", "moved_from_there_Å": 0.28, "in_the_perfect_film_in_r²SCAN": {"C_Q_MHz": -21.3, "η": 0.62}, "C_Q_MHz": {"r²SCAN": -20.8, "LAK": -20.7, "HSE06": -21.6}, "η": {"r²SCAN": 0.93, "LAK": 0.93, "HSE06": 0.92}}], "other_atoms_within_4_Å": {"columns": "the atom (and its neighbours), its distance from the defect in Å, C_Q in MHz in the perfect film in r²SCAN, the same here in r²SCAN, LAK and HSE06, and η here in r²SCAN", "rows": ["O 92 (InGaZn) 1.74 5.57 4.35 4.06 4.51 0.38", "Ga 25 (4 O) 2.35 24.6 22.3 22.4 23.2 0.71", "Zn 58 (4 O) 2.48 18.4 18.8 19.2 19.1 0.45", "O 114 (GaZn2, was InGaZn2) 2.53 -3.41 -3.41 -3.18 -3.56 0.30", "In 12 (5 O, was 6 O) 2.72 401 -373 -369 -395 0.95", "Ga 40 (4 O) 2.83 16.4 -15.6 -15.7 -16.2 0.92", "O 122 (InGaZn2) 3.00 -1.55 -1.32 -1.18 1.42 0.96", "O 133 (InGa2) 3.02 5.44 5.35 4.97 5.59 0.59", "In 21 (6 O) 3.10 -258 -239 -238 -252 0.79", "O 125 (InGaZn2) 3.11 3.95 3.69 3.42 3.90 0.80", "O 113 (InGa2) 3.13 4.11 4.02 3.72 4.24 0.42", "Ga 46 (4 O) 3.37 30.0 29.1 28.9 30.1 0.59", "O 163 (In2Ga) 3.40 5.33 5.26 4.85 5.49 0.48", "In 7 (5 O) 3.46 281 289 284 302 0.16", "O 165 (Ga3) 3.55 5.02 5.81 5.39 6.04 0.03", "O 118 (In2Ga) 3.77 3.33 3.96 3.56 4.20 0.96", "O 135 (InGaZn) 3.78 -5.57 -5.60 -5.34 -5.79 0.86", "Ga 32 (4 O) 3.84 -14.8 -16.5 -16.5 -17.2 0.59", "O 144 (In2GaZn) 3.84 -3.37 -3.36 -3.21 -3.51 0.34", "O 83 (Ga2Zn) 3.90 5.26 5.23 4.89 5.40 0.45"]}, "run_times": ["r²SCAN ground state, with core levels and field gradients, in VASP, 2 runs (168 to 169 atoms): 440 to 1,026 s each on 16 vCPUs (AMD EPYC).", "LAK ground state, with core levels and field gradients, in VASP (169 atoms): 620 s on 16 vCPUs (AMD EPYC).", "HSE06 ground state, with core levels and field gradients, in VASP (169 atoms): 2,472 s on 16 vCPUs (AMD EPYC)."]}